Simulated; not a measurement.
{"formula": "La2FeRuAs2O2", "space_group": "P-4m2", "property": "magnetic moments under pressure", "method": {"name": "r²SCAN, from cells of slightly less and more volume with the shape and atoms relaxed, at 0 K", "program": "dft", "known_error": "In our tests of r²SCAN on three strongly magnetic metals, the net moment's fall with pressure was within 12% of the measured one in two of them, but three times too small in YFe₂, and in 29 crystals whose d ln m/d ln V was 1 or more, another meta-GGA found no magnetic order in half, and typically differed by a factor of two in the rest."}, "notes": ["The remaining notes are on the crystal's structure and ground state.", "r²SCAN can give a metal moments that are too large, or that the real one lacks, and can choose the wrong order."], "caution": "The crystal's structure or ground state is in some doubt; see the notes after the results.", "values": {"log_moment_slope_with_log_volume": 0.65, "hydrostatic_bulk_modulus_GPa": 93.2}, "structure": {"cell": {"a": 4.076, "c": 8.727}, "sites": [["La", "2g", 0, 0.5, 0.36], ["Fe", "1a", 0, 0, 0], ["Ru", "1b", 0.5, 0.5, 0], ["As", "2g", 0, 0.5, 0.8492], ["O", "1c", 0.5, 0.5, 0.5], ["O", "1d", 0, 0, 0.5]], "relaxed_in": "r²SCAN", "starting_structure": "a calculated one from the Alexandria database"}, "ground_state": {"method": "r²SCAN", "program": "dft", "energy_above_hull_meV_per_atom": 40, "magnetic_order": "antiferromagnetic"}, "notes_on_the_results": {"notes": ["With 2% less and more volume (steps of 0.02 in ln V), and the shape and atoms relaxed, in the same magnetic order, the pressure changes by +1.95 and −1.78 GPa, which is a bulk modulus of 93.2 GPa. Each 1% of volume changes a by 0.24% and c by 0.53%.", "The integral of the spin density's size, which is 0.42 μB per atom, changes by −1.33% when squeezed and by +1.26% when stretched, so d ln m/d ln V is 0.65.", "The remaining notes are on the crystal's structure and ground state.", "The ground state's bands, in r²SCAN, touch or overlap only slightly, and that functional can close a real gap."]}, "run_times": {"this_property": ["r²SCAN relaxation in a fixed cell, 5 runs (16 atoms, 147 k-points, spin-polarised): from 27 s to 77 s (both of those: 3 steps) on 16 vCPUs, summing to 3.4 min."]}}